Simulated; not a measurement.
{"formula": "Ag2HgSiSe4", "space_group": "I-42m", "property": "pair of antisites", "of": {"defect": "Ag and Hg on each other's sites", "charge": 0}, "method": {"name": "r²SCAN+rVV10 supercell, relaxed in a fixed cell", "program": "dft", "known_error": "It wasn't checked against measurement; in our tests larger cells changed it by up to 0.52 eV, and may change it by more where the two atoms aren't neighbours or leave their sites."}, "notes": ["Two nearby atoms of unlike elements, from among Ag, Hg and Si, were exchanged in a supercell of 64 atoms that repeats every 11.6 Å, and all atoms were relaxed in the fixed cell.", "Only the neutral defect was calculated, though in a crystal with a gap a charged one may cost less.", "The values leave out spin–orbit coupling.", "The remaining notes are on the crystal's structure and ground state.", "r²SCAN+rVV10 puts Cu's and Ag's filled d levels too high, so such a compound's gap is typically 0.6 to 1.1 eV too narrow, and can close."], "values": {"energy_to_exchange_two_nearby_atoms_eV": 0.12}, "structure": {"cell": {"a": 5.823, "c": 11.99}, "sites": [["Ag", "4d", 0, 0.5, 0.25], ["Hg", "2a", 0, 0, 0], ["Si", "2b", 0, 0, 0.5], ["Se", "8i", 0.2201, 0.2201, 0.3835]], "relaxed_in": "r²SCAN+rVV10", "starting_structure": "a calculated one, made by putting other elements into a structure from the Materials Project or the Crystallography Open Database and relaxing it with the learned potential PET-OMat"}, "ground_state": {"method": "r²SCAN+rVV10", "program": "dft", "energy_above_hull_meV_per_atom": 29, "magnetic_order": "none"}, "notes_on_the_results": {"notes": ["The cheapest pair is Ag–Hg (4.18 Å), whose exchange takes 0.12 eV.", "The mean distance to the atoms that were nearest to each site goes from 2.62 to 2.69 Å with Hg on Ag's site (4 Se, which end at 2.60 to 2.83 Å) and from 2.70 to 2.67 Å with Ag on Hg's site (4 Se).", "The crystal's gap in r²SCAN+rVV10 is 0.31 eV, and the swap leaves no level deep in it, and no free electrons or holes.", "A learned potential (PET-OMat) gave DFT its first guess, and found no other low minimum by pushing the atoms around this pair, leaving aside any in which it goes back. Further pairs were relaxed only with that potential, which puts Hg–Si (4.12 Å) and Ag–Si (4.18 Å) higher, though it can misrank them."]}, "run_times": {"this_property": ["The learned potential PET-OMat, relaxations of a supercell with an antisite pair (64 atoms, 3 defect positions): 56 s on 16 vCPUs (AMD EPYC).", "r²SCAN+rVV10 relaxation in a fixed cell (64 atoms, 9 k-points, 12 steps): 10 s on one H100 GPU.", "r²SCAN+rVV10 relaxation in a fixed cell (64 atoms, 9 k-points, 8 steps): 1.9 min on 16 vCPUs (Intel Xeon 6975P-C).", "r²SCAN+rVV10 single point, 3 runs (64 atoms): from 6 s (9 k-points, spin-polarised) to 7 s (32 k-points) on one H100 GPU, summing to 19 s.", "r²SCAN+rVV10 single point (64 atoms, 9 k-points, spin-polarised): 64 s on 16 vCPUs (AMD EPYC).", "r²SCAN+rVV10 single point (8 atoms, 72 k-points): 7 s on 4 vCPUs (Intel Xeon 6975P-C).", "Together these used 63 vCPU-minutes and 29 s of an H100.", "Its runs, timed or not, include those on the perfect crystal."]}}